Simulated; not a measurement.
{"material": "amorphous As₂₂Ga₂₀Se₃₆S₂₂", "nominal_atomic_percent": {"As": 22.0, "Ga": 20.0, "S": 22.0, "Se": 36.0}, "how_its_cells_were_made": "A learned potential (a NEP) cooled 6 melts of about 100 atoms (starting temperature 1200 K) at 0.7 K/ps, under 0.3 GPa, and another, PET-MAD, annealed them. VASP, in r²SCAN+rVV10 without spin, then relaxed each glass's atoms and volume at 0 K. The melts were cooled under a load, which was chosen to bring six trial glasses near their measured densities. So fast a quench leaves more disorder than a real glass has, and the composition may really crystallise or unmix.", "cell": "Number 4 of 6. One cell's values scatter about the glass's.", "atoms_in_the_cell": {"As": 22, "Ga": 20, "S": 22, "Se": 36}, "structure": {"method": "A learned potential's quench, last relaxed in r²SCAN+rVV10 by our DFT code.", "cubic_cell_side_angstrom": 13.84, "positions_angstrom": {"As": [[6.59, 6.59, 3.72], [3.45, 4.19, 12.82], [13.27, 6.17, 11.73], [11.84, 5.12, 8.32], [2.05, 9.13, 2.19], [4.94, 3.54, 5.36], [11.9, 9.07, 1.94], [6.34, 1.14, 7.64], [0.83, 11.72, 13.47], [4.17, 11.34, 3.58], [8.67, 0.2, 7.84], [11.45, 11.6, 11.42], [7.42, 3.29, 8.58], [10.87, 4.88, 5.95], [3.12, 9.57, 7.82], [11.15, 10.93, 3.41], [13.71, 0.13, 9.88], [2.66, 0.69, 13.28], [9.07, 13.62, 5.4], [13.33, 11.94, 8.4], [10.92, 0.34, 1.7], [8.66, 10.38, 3.59]], "Ga": [[12.27, 1.84, 4.42], [5.81, 1.16, 11.89], [0.81, 1.63, 6.76], [6.57, 4.78, 11.59], [4.52, 7.3, 10.38], [2.75, 13.02, 6.88], [6.21, 13.14, 1.14], [10.07, 6.35, 12.9], [7.41, 8.73, 11.8], [5.15, 6.86, 0.31], [2.63, 6.92, 5.49], [0.4, 2.5, 1.02], [10.7, 3.73, 1.64], [6.76, 11.96, 11.56], [9.17, 12.04, 0.09], [5.13, 6.44, 7.22], [10.52, 7.32, 3.08], [12.9, 12.23, 5.99], [1.49, 6.33, 9.02], [3.09, 5.13, 2.43]], "S": [[5.94, 7.81, 8.73], [5.18, 8.31, 12.35], [13.65, 11.03, 11.55], [6.42, 7.85, 1.88], [2.98, 6.57, 0.69], [6.49, 4.83, 6.39], [8.35, 12.91, 2.02], [0.95, 13.42, 5.49], [13.13, 1.71, 8.44], [6.02, 1.35, 0.24], [5.38, 13.36, 10.46], [13.81, 3.14, 5.36], [5.69, 4.6, 13.71], [11.4, 0.14, 5.83], [2.97, 5.54, 7.36], [4.55, 5.01, 10.53], [3.61, 2.13, 11.64], [1.65, 5.62, 4.03], [2.44, 8.22, 9.93], [11.43, 12.38, 0.43], [2.65, 12.49, 12.29], [11.92, 6.24, 4.54]], "Se": [[13.33, 0.76, 2.51], [9.56, 2.45, 7.91], [5.35, 4.35, 3.05], [4.43, 11.57, 6.04], [10.78, 8.62, 12.65], [7.6, 2.68, 11.07], [10.61, 2.02, 13.83], [13.21, 7.06, 8.14], [0.36, 1.34, 12.81], [1.81, 11.36, 3.05], [7.61, 10.28, 10.1], [9.39, 5.74, 1.35], [11.47, 0.04, 10.7], [4.56, 13.54, 2.88], [12.06, 10.13, 5.45], [6.52, 1.73, 5.28], [11.65, 10.54, 9.16], [13.81, 8.24, 3.14], [8.25, 6.48, 11.25], [8.69, 13.32, 12.03], [1.48, 8.91, 6.24], [8.78, 9.5, 13.74], [3.03, 1.41, 7.6], [4.91, 7.84, 5.13], [8.55, 11.37, 5.82], [9.79, 6.18, 7.72], [11.42, 4.69, 11.74], [1.61, 9.42, 13.69], [1.95, 11.5, 8.77], [1.04, 4.69, 10.74], [8.8, 8.14, 4.59], [2.75, 2.96, 1.39], [5.9, 11.17, 13.71], [13.07, 4.5, 1.74], [10.16, 2.83, 3.79], [13.49, 6.38, 0.35]]}}, "density": {"method": "The volume that VASP's r²SCAN+rVV10 gave after the learned potential's quench.", "known_error": "It was about 4% under the measured density in 32 chalcogenide glasses and films.", "g_per_cm3": 4.13}, "thermal_conductivity": {"method": "Calculated by the harmonic theory of Allen and Feldman, in r²SCAN+rVV10 without spin, by our plane-wave PAW DFT code. That relaxed the cell's atoms again at its volume, to 0.003 eV/Å, and found its force constants by perturbation theory, at 420 eV and Γ. They were interpolated to 4×4×4 wavevectors. The long-ranged forces of the Born charges are left out in this cell, where the filled and empty levels at that k-point, which may be a defect's, lie within 0.5 eV, and the levels there are smeared by 0.05 eV. A mode's diffusivity sums its couplings to the others by the heat flux, and we gave that sum's delta function a Gaussian's standard deviation of 0.48 meV, which is four spacings of the lower half of the modes. The modes have Bose–Einstein statistics, and the structure is frozen at every temperature. Anharmonicity, the long free paths of sound waves, any electrons' heat and a film's interfaces are left out.", "known_error": "It usually reads low, and it failed its check on changes. For about 35 chalcogenide glasses and films at room temperature, it gave a median of about 0.75 of the measured value, and 0.6 to 1.15 for eight in ten. Most bulk selenides read about 0.7, as did Ge₂Sb₂Te₅, the best-measured film, while one laboratory's films and two Te-rich glasses mostly read high. It followed the changes among bulk Ge–Ga–Se glasses, but among like tellurides it did worse than assuming none. Other temperatures are unchecked, and many such glasses soften or crystallise below 600 K.", "at_300_k_w_per_m_k": 0.19, "along_x_y_and_z_at_300_k_w_per_m_k": [0.167, 0.194, 0.21], "by_temperature_w_per_m_k": {"100 K": 0.167, "150 K": 0.18, "200 K": 0.186, "250 K": 0.189, "300 K": 0.19, "400 K": 0.192, "500 K": 0.193, "600 K": 0.193}}, "run_times": ["r²SCAN+rVV10 relaxation, perturbation theory and Allen–Feldman sums in our DFT code (100 atoms): 2,860 s on 16 vCPUs (AMD EPYC)."]}